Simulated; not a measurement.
{"formula": "Ca3LaRhO6", "space_group": "R-3c", "property": "refractive index and optical absorption", "method": {"name": "r²SCAN by independent particles, moved to HSE06's gap, without excitons, local fields, phonons or spin–orbit coupling", "program": "dft", "known_error": "In our tests on 54 crystals with direct gaps over 1.2 eV, it missed the refractive index measured below the gap by 3% on average, while Abbe numbers were about a quarter too high, and absorption near the edge was often only half the measured."}, "notes": ["r²SCAN misplaces the f levels of La, so the transitions from or to them are unreliable.", "If this gap lies between the filled and the empty d levels of Rh, excitations within that shell can absorb light far below it.", "The onsets share the error of HSE06's gap. In our tests on 13 compounds of Ru, Rh or Os without moments, to which it gave under 2.3 eV, HSE06's gap was always wider than the measured one, by 0.35 eV on average.", "Coordinates of k are in the reciprocal axes of the conventional cell.", "The remaining notes are on the crystal's structure and ground state.", "In our tests on compounds of Rh, Ir, Pd, Pt or Au with oxygen or a halogen, the gap in r²SCAN was typically 30 to 50% narrower than HSE06's, which may itself be too wide."], "structure": {"cell": {"a": 9.388, "c": 11.453}, "sites": [["Ca", "18e", 0.3717, 0, 0.25], ["La", "6a", 0, 0, 0.25], ["Rh", "6b", 0, 0, 0], ["O", "36f", 0.0356, 0.1974, 0.3973]], "relaxed_in": "r²SCAN", "starting_structure": "a guess, made by putting other elements into a known structure and scaling its cell"}, "values": {"refractive_index_at_long_wavelengths": 2.1, "electronic_permittivity": 4.39, "refractive_index_at_589_nm": 2.15, "refractive_index_at_589_nm_by_polarisation": {"across c": 2.12, "along c": 2.22}, "birefringence_at_long_wavelengths": 0.094, "birefringence_at_589_nm": 0.1, "abbe_number": 28, "onset_of_direct_absorption_at_1_per_μm_eV": 3.94, "onset_above_band_gap_eV": 0.14, "onset_of_direct_absorption_at_10_per_μm_eV": 4.27, "direct_absorption_at_589_nm_per_μm": 0, "efficiency_of_an_ideal_solar_cell_0.5_μm_thick_by_direct_absorption_percent": 0.1}, "ground_state": {"method": "r²SCAN", "program": "dft", "energy_above_hull_meV_per_atom": 104, "magnetic_order": "none"}, "notes_on_the_results": {"notes": ["Every transition is moved up by 1.47 eV, which makes the least direct gap 3.85 eV, as in HSE06. The band gap in HSE06 is 3.80 eV, and without phonons nothing is absorbed between the two.", "The transition across r²SCAN's least direct gap, at the zone-boundary point k = (0.5, 0.5, 0), is forbidden or nearly so: its Kane energy 2|p|²/m is under 0.01 eV. The first transition at that point whose mean Kane energy is 1 eV or more lies 2.42 eV higher.", "Some polarisation reaches 1 per μm at 3.92 eV, and at 4.03 eV all of them do, a spread of 0.11 eV. By axis, it is first reached at 3.92 eV across c and 4.03 eV along c.", "Up to 11 eV, the mean ε₂, smoothed by 0.1 eV, has 5 peaks, of which the lowest in energy and the most prominent are 1.2 at 4.4 eV, 5.7 at 6.1 eV, 6.2 at 7.2 eV and 6.6 at 7.9 eV."]}, "run_times": {"this_property": ["HSE06 single point (22 atoms, 32 k-points): 19 s on 16 vCPUs (AMD EPYC).", "r²SCAN single point with independent-particle optics, 2 runs (22 atoms, 54 k-points): 27 s (1 k-point for the optics, 96 empty bands) and 16 min (128 empty bands, k·p interpolation between the k-points) on 4 vCPUs (AMD EPYC).", "Together these used 70 vCPU-minutes."]}}